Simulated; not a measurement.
{"formula": "ZrTe2", "space_group": "P6_3mc", "property": "optical response and colour of a metal", "method": {"name": "r²SCAN+rVV10", "program": "dft", "known_error": "In our tests on 21 metals, its reflectance near 633 nm missed the measured one by 4 percentage points in the median, but by 19 to 28 in copper, TiN and AuAl₂, and in an earlier test by 38 in VN."}, "notes": ["The spectrum is that of independent particles, without local fields or spin–orbit coupling. The free electrons' damping isn't calculated, but taken as 0.1 eV. The transitions between bands are smeared by 0.1 eV, and their lifetimes, which would smooth peaks and dips, are left out.", "A reflectance is a flat surface's at normal incidence, and the colour is that of its mirror reflection in daylight. They and ε are means over polarisations. The film is free-standing and has that mean ε, and the sunlight is AM1.5G. The sphere is far smaller than the wavelength, and a value for a range is a mean over photon energy. The dip is the lowest clear local minimum from 390 to 750 nm, and its place is only rough.", "Local fields would change ε most for light polarised perpendicular to its layers.", "The lowest plasmon is taken as the first energy at which ε₁ rises through zero with an ε₂ under 2, or under 5 if that zero is sharp. The strongest peak of energy loss can lie far higher."], "values": {"unscreened_plasma_energy_of_free_electrons_eV": 1.5, "least_unscreened_plasma_energy_over_polarisations_eV": 0.31, "polarisation_of_plasmon_and_onset": "across c", "lowest_plasmon_eV": 6.49, "interband_onset_eV": null, "reflectance_percent": {"450 nm": 25, "550 nm": 29, "633 nm": 47, "650 nm": 49}, "permittivity_at_633_nm": {"ε1": -0.51, "ε2": 7.6}, "dip_in_reflectance": {"wavelength_nm": 500, "reflectance_percent": 22}, "interband_ε2": {"0.5 eV": 0.07, "0.75 eV": 3.8, "1 eV": 13, "1.25 eV": 26, "1.5 eV": 26, "2 eV": 7.0, "3 eV": 5.6, "5 eV": 9.1}, "plasmonic_quality_−ε1/ε2_at_633_nm": 0.07, "colour_CIELAB": {"L*": 63, "a*": 16, "b*": 12, "C*": 20}, "sunlight_absorbed_by_an_opaque_piece_percent": 58, "daylight_through_a_10_nm_film_percent": 60, "width_of_hyperbolic_range_eV": 0.04, "absorption_of_a_small_sphere_in_water_um2_per_um3": {"400 to 700 nm": 17, "700 to 1350 nm": 3.8}, "mean_interband_ε2_from_800_to_2500_nm": 15}, "structure": {"cell": {"a": 3.99, "c": 13.759}, "sites": [["Zr", "2b", "1/3", "2/3", 0], ["Te", "2a", 0, 0, 0.1291], ["Te", "2b", "1/3", "2/3", 0.3717]], "relaxed_in": "r²SCAN+rVV10", "starting_structure": "a calculated one from the Open Quantum Materials Database"}, "ground_state": {"method": "r²SCAN+rVV10", "program": "dft", "energy_above_hull_meV_per_atom": 9, "magnetic_order": "none"}, "notes_on_the_results": {"notes": ["The free electrons' plasma energy is 1.50 eV (1.8 across c and 0.3 along c). The plasmon is given for light polarised across c, where the crystal conducts best. That polarisation's ε₁ first rises through zero at 0.39 eV, but with an ε₂ of 5.3 that is too damped to count as a plasmon. The lowest zero that is sharp, or has little loss, is the plasmon at 6.49 eV. By axis, the lowest plasmons are: 6.49 eV (a zero at 0.39 eV is too damped) across c and none under 8 eV (a zero at 5.17 eV is too damped) along c.", "Up to 8 eV, the mean ε₂ of the transitions between bands has local peaks of 31 at 1.4 eV and 13 at 4.1 eV. For light polarised across c, the ε₂ of the transitions between bands is already over 1 at 0.3 eV, the lowest energy that is looked at, so no onset is given. But it falls under 1 higher up. Counting only energies below 5 eV, it stays there longest from 0.32 eV, and that stretch ends at 0.63 eV. A clear window, in which it stays under 1 just above the plasmon, is looked for only where the plasmon lies under 5 eV.", "At 633 nm, by axis, ε is −4.8 + 7.7i across c and 8.0 + 7.3i along c. Depending on the polarisation, it reflects 55% across c and 32% along c, a contrast of 23 points.", "Between 0.5 and 5 eV, a small sphere of it in water absorbs with its most prominent peak at 2.15 eV, where its cross-section for each volume is 29 μm² per μm³ and ε is −1.7 + 5.2i for the polarisation that absorbs most. By 5 eV that cross-section has risen further, to 52. The sphere's plasmon needs ε₁ near −3.5 and a small ε₂.", "From 5.18 eV to 6.03 eV, ε₁ is negative for one polarisation and positive for another, and that is the widest of several such stretches. But to count as hyperbolic it has to be larger in size than ε₂ in both, and no such range is 0.05 eV wide. Within that stretch it comes nearest at 5.50 eV, where ε is −1.2 + 5.7i across c and 1.5 + 7.3i along c.", "The remaining notes are on the crystal's structure and ground state.", "The crystal lies 9 meV per atom above another structure of this formula, one from the Materials Project in space group P-3m1.", "Spin–orbit coupling takes the ground state's density of states at the Fermi level from 0.22 to 0.29 per eV per atom."]}, "run_times": {"this_property": ["r²SCAN+rVV10 single point with independent-particle optics (6 atoms, 484 k-points, 62 empty bands): 18 min on 4 vCPUs (AMD EPYC)."]}}